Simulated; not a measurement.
{"formula": "C3H8CoN2O6", "space_group": "P2_12_12_1", "property": "electric field gradients and quadrupole couplings", "method": {"name": "r²SCAN+U+rVV10 (U = 2.3 eV on Co)", "program": "dft", "known_error": "In our tests on 74 crystals, none a known magnet or with a U, 83 quadrupole couplings lay typically 10% from the measured ones, but small ones can be far off, and in four salts with nearly degenerate d orbitals Fe's Mössbauer splittings were mostly 1.6 to 3 times too large."}, "notes": ["The gradients are for atoms at rest. Vzz is the tensor's principal value of largest size. A coupling is the size of eQVzz/h, for the isotope's tabulated quadrupole moment Q (Stone, IAEA, INDC(NDS)-0833, 2021). A site's number counts its element's sites in the structure's order.", "The gradients are those of the magnetic state, whose order, uneven filling of the orbitals or slight distortion can give a site a gradient or an asymmetry that the structure's symmetry forbids. Where it makes a site's atoms differ, the largest is given. An NQR line leaves out the hyperfine field of that order, which would split it.", "Our tests had no ²H, and no ¹⁴N in a molecule. Where water or a CH₃, NH₃ or NH₄ group turns, a measured coupling is an average, and can be far smaller.", "The remaining notes are on the crystal's structure and ground state.", "In our tests on oxides, the gap in r²SCAN with a U missed measured ones by 0.5 eV on average, and was about as often too wide as too narrow.", "r²SCAN+U+rVV10 can choose the wrong magnetic order, or give one to a crystal that really has none."], "caution": "Some of these results are doubtful; see the notes after them.", "values": {"sites": {"N1": {"Vzz_1e21_V_per_m2": -11.2, "asymmetry": 0.95, "isotope": "14N", "quadrupole_coupling_size_MHz": 5.56, "highest_NQR_line_MHz": 5.48}, "N2": {"Vzz_1e21_V_per_m2": 6.19, "asymmetry": 0.06, "isotope": "14N", "quadrupole_coupling_size_MHz": 3.06, "highest_NQR_line_MHz": 2.34}, "H1": {"Vzz_1e21_V_per_m2": 2.5, "asymmetry": 0.04, "isotope": "2H", "quadrupole_coupling_size_MHz": 0.173, "highest_NQR_line_MHz": 0.131}, "H2": {"Vzz_1e21_V_per_m2": 2.52, "asymmetry": 0.04, "isotope": "2H", "quadrupole_coupling_size_MHz": 0.174, "highest_NQR_line_MHz": 0.132}, "H3": {"Vzz_1e21_V_per_m2": 2.51, "asymmetry": 0.03, "isotope": "2H", "quadrupole_coupling_size_MHz": 0.173, "highest_NQR_line_MHz": 0.131}, "H4": {"Vzz_1e21_V_per_m2": 2.39, "asymmetry": 0.06, "isotope": "2H", "quadrupole_coupling_size_MHz": 0.165, "highest_NQR_line_MHz": 0.127}, "H5": {"Vzz_1e21_V_per_m2": 3.25, "asymmetry": 0.16, "isotope": "2H", "quadrupole_coupling_size_MHz": 0.224, "highest_NQR_line_MHz": 0.177}, "H6": {"Vzz_1e21_V_per_m2": 3.43, "asymmetry": 0.15, "isotope": "2H", "quadrupole_coupling_size_MHz": 0.237, "highest_NQR_line_MHz": 0.187}, "H7": {"Vzz_1e21_V_per_m2": 2.49, "asymmetry": 0.04, "isotope": "2H", "quadrupole_coupling_size_MHz": 0.172, "highest_NQR_line_MHz": 0.131}, "H8": {"Vzz_1e21_V_per_m2": 2.5, "asymmetry": 0.05, "isotope": "2H", "quadrupole_coupling_size_MHz": 0.173, "highest_NQR_line_MHz": 0.132}, "Co": {"Vzz_1e21_V_per_m2": 10.6, "asymmetry": 0.21, "Vzz_axis": "along a", "isotope": "59Co", "quadrupole_coupling_size_MHz": 108, "highest_NQR_line_MHz": 22.9}, "C1": {"Vzz_1e21_V_per_m2": 4.05, "asymmetry": 0.36}, "C2": {"Vzz_1e21_V_per_m2": 4.35, "asymmetry": 0.49}, "C3": {"Vzz_1e21_V_per_m2": 4.35, "asymmetry": 0.49}, "O1": {"Vzz_1e21_V_per_m2": -11.4, "asymmetry": 0.54, "isotope": "17O", "quadrupole_coupling_size_MHz": 7.03, "highest_NQR_line_MHz": 2.01}, "O2": {"Vzz_1e21_V_per_m2": -11.5, "asymmetry": 0.52, "isotope": "17O", "quadrupole_coupling_size_MHz": 7.12, "highest_NQR_line_MHz": 2.04}, "O3": {"Vzz_1e21_V_per_m2": -11.8, "asymmetry": 0.57, "isotope": "17O", "quadrupole_coupling_size_MHz": 7.3, "highest_NQR_line_MHz": 2.07}, "O4": {"Vzz_1e21_V_per_m2": -10.7, "asymmetry": 0.68, "isotope": "17O", "quadrupole_coupling_size_MHz": 6.65, "highest_NQR_line_MHz": 1.86}, "O5": {"Vzz_1e21_V_per_m2": -11.8, "asymmetry": 0.58, "isotope": "17O", "quadrupole_coupling_size_MHz": 7.3, "highest_NQR_line_MHz": 2.07}, "O6": {"Vzz_1e21_V_per_m2": -10.9, "asymmetry": 0.66, "isotope": "17O", "quadrupole_coupling_size_MHz": 6.72, "highest_NQR_line_MHz": 1.88}}}, "structure": {"cell": {"a": 7.223, "b": 7.933, "c": 13.816}, "sites": [["N", "4a", 0.1877, 0.2129, 0.4609], ["N", "4a", 0.2313, 0.6843, 0.0363], ["H", "4a", 0.0081, 0.9901, 0.7827], ["H", "4a", -0.0012, 0.3295, 0.0089], ["H", "4a", 0.0222, 0.9203, 0.1932], ["H", "4a", 0.087, 0.689, 0.0388], ["H", "4a", 0.2461, 0.0957, 0.4639], ["H", "4a", 0.2333, 0.2651, 0.3978], ["H", "4a", 0.2134, 0.2799, 0.6025], ["H", "4a", 0.226, 0.4379, 0.5205], ["Co", "4a", 0.2384, 0.2835, 0.836], ["C", "4a", 0.0002, 0.9791, 0.265], ["C", "4a", 0.0098, 0.0596, 0.7138], ["C", "4a", 0.0126, 0.6936, 0.5057], ["O", "4a", 0.0755, 0.4989, 0.8572], ["O", "4a", 0.0835, 0.1303, 0.9281], ["O", "4a", 0.0892, 0.9228, 0.3358], ["O", "4a", 0.0975, 0.1971, 0.7114], ["O", "4a", 0.1123, 0.5989, 0.2287], ["O", "4a", 0.123, 0.6089, 0.4542]], "relaxed_in": "r²SCAN+U+rVV10 (U = 2.3 eV on Co)", "starting_structure": "a measured one from the Crystallography Open Database"}, "ground_state": {"method": "r²SCAN+U+rVV10", "program": "dft", "energy_above_hull_meV_per_atom": 172, "magnetic_order": "antiferromagnetic"}, "notes_on_the_results": {"notes": ["By Löwdin's projections, Co's d orbitals hold 7.22 electrons, and dxy + dx²−y² − (dxz + dyz)/2 − dz² is +0.36, with z along the axis of Vzz. These counts move charge from anions to cations, so they compare only between sites with like neighbours, and to about 0.03 electron. A positive imbalance makes Vzz more positive, but uneven p orbitals, which aren't counted, often outweigh it.", "Where the asymmetry is near 1, Vzz's sign and axis say little.", "The remaining notes are on the crystal's structure and ground state.", "The electrons with a U may settle in several states, and this is the lowest that a search found in this cell."]}, "run_times": {"this_property": ["r²SCAN+U+rVV10 single point with electric field gradients (80 atoms, 48 k-points, spin-polarised): 3.5 min on 16 vCPUs (AMD EPYC).", "r²SCAN+U+rVV10 single point (80 atoms, 48 k-points, spin-polarised): 2.8 min on 16 vCPUs (AMD EPYC).", "Together these used 1.7 vCPU-hours."]}}